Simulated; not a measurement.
{"formula": "Sr2MgPt3Sb4", "space_group": "P-4m2", "property": "band gap", "method": {"name": "HSE06, without phonons or spin–orbit coupling, but for the values that name the coupling", "program": "dft", "known_error": "In our tests HSE06 closed several narrow gaps, of up to 0.3 eV, and an optical one of 0.75 eV. A zero can also be false where the real crystal has a lower symmetry."}, "values": {"band_gap_eV": 0.0, "band_gap_with_spin_orbit_eV": 0.0}, "structure": {"cell": {"a": 4.637, "c": 11.201}, "sites": [["Sr", "2g", 0, 0.5, 0.2544], ["Mg", "1a", 0, 0, 0], ["Pt", "1b", 0.5, 0.5, 0], ["Pt", "2g", 0, 0.5, 0.6215], ["Sb", "1c", 0.5, 0.5, 0.5], ["Sb", "1d", 0, 0, 0.5], ["Sb", "2g", 0, 0.5, 0.8588]], "relaxed_in": "r²SCAN", "starting_structure": "a calculated one from the Alexandria database"}, "ground_state": {"method": "r²SCAN", "program": "dft", "energy_above_hull_meV_per_atom": 73, "band_gap_eV": 0.0, "band_gap_with_spin_orbit_eV": 0.0, "magnetic_order": "none"}, "notes_on_the_results": {"notes": ["When HSE06 is made self-consistent with spin–orbit coupling, there is still no gap."]}, "run_times": {"this_property": ["HSE06 single point with band energies (10 atoms, 64 k-points, bands at 2 k-points): 29 s on 16 vCPUs (AMD EPYC).", "r²SCAN+SOC single point with band energies (10 atoms, 100 k-points, with a search for the band edges over many further k-points): 23 s on 16 vCPUs (AMD EPYC).", "HSE06+SOC single point with band energies (10 atoms, 64 k-points, bands at 2 k-points): 2.8 min on 32 vCPUs (AMD EPYC).", "Together these used 1.7 vCPU-hours."]}}